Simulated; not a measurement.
{"property": "core-level binding energies and their shifts (XPS)", "surface": "bare Pt(111)", "species": "SiH(NMe2)3 (tris(dimethylamino)silane), after a reaction on the surface. It is split into C6H18N3Si (bonded to the surface's Pt) and H (bonded to the surface's Pt). Within the adsorbate 1 Si–H bond opened.", "structure_from": "r²SCAN+rVV10 in our DFT code relaxed it, after a search with a learned potential. That search was for the whole adsorbate and met this product on the way, so other products may lie lower, and the barrier to it wasn't calculated. In that functional it lies at -3.58 eV from the clean slab and the free adsorbate.", "series": ["Core levels of the products of the adsorption of the dimethylaminosilanes on bare Pt(111), changing the number of amino groups", "Core levels of the products of the adsorption of SiH(NMe2)3 on the close-packed faces of bare metals, changing the metal"], "slab": "The slab was cut from the bulk crystal, with 4 atomic layers. The lowest 2 are held at the bulk's places. Here its cell has 64 Pt, Si, 19 H, 6 C and 3 N in all, on 1.07 nm², which makes 0.94 of the added species per nm².", "definition": "A binding energy is the energy that takes one electron out of that atom's core shell, with the other electrons relaxed and the nuclei held, as in the main line of an X-ray photoelectron spectrum (XPS). It counts from the Fermi level. For a shift from a gas, the clean face's work function is added. A shift is this line less the other, so that a positive one is a higher binding energy. Its initial-state part is the change in the depth of the shell's Kohn–Sham level without a hole, and its final-state part is the rest, which is negative where the hole is better screened. Satellites, multiplets and vibrations are left out.", "method": "Plane-wave PAW DFT in VASP 6.6.1, in r²SCAN, RPBE and PBEsol, all on that one structure, with a cutoff of 450 eV, real-space projectors, Gaussian smearing of 0.15 eV, a Γ-centred 3×3 mesh, and the Coulomb kernel cut off across the vacuum. The PAW files are Pt, Si_GW, H, C and N_GW. Each energy is the difference of two self-consistent total energies, with and without the hole (ΔSCF). The hole is spherical and has no spin, and the rest of the core is frozen. The runs have no spin. The electron goes to the Fermi level. Our own classical correction, for a charge and its mirror image with the calculated dipole, takes out the repulsion of the hole's periodic images. Charges are Bader's, from critic2, and count the hole's own. They're only a rough guide to a shift, since a hole makes its atom's basin swell, and the border between two atoms of one element moves easily. So a species' gain of Bader electrons overstates what the hole draws from the slab, most of all where its atom is bonded to the surface. A bond here is a distance within about 0.4 Å of the sum of two covalent radii. For H that is 0.3 Å, so a line's fragment may be named without an H that bridges to the surface.", "scale": "The calculation gives only differences, so each functional is made to match one measured line of each element, which no shift depends on: Si 2p3/2 at 107.1 eV in SiH4 gas (our estimate from the 107.3 eV that Ozaki et al., 2016 give for Si 2p, which we take for the doublet's centre); N 1s at 405.52 eV in NH3 gas (as given by Jana and Herbert, 2023); C 1s at 290.84 eV in CH4 gas (as given by Wang and Chong, 2025); Pt 4f7/2 at 71.07 eV from the Fermi level in platinum (as given by NIST Technical Note 1289).", "known_errors": "Our lab check was on faces of metals, clean and with atoms or small molecules. r²SCAN missed 19 measured shifts of the substrate's own top atoms by 0.07 eV on average, or 20% of their mean size (RPBE by 0.06 eV and PBEsol by 0.06 eV), and by 0.1 at most, and had the right sign in 15 of the 15 of 0.2 eV or more. It missed 34 binding energies by 0.20 eV on average, or 0.05% (RPBE by 0.26 eV and PBEsol by 0.27 eV), and by 0.7 at most. In a change of those from one species or surface to another it missed by 0.29 eV, or 23% of the changes' mean size. That met our own marks. It had no case like this one, with such a species on this sort of substrate, so these values' errors may be larger. On the molecules by which we chose the PAW files, r²SCAN's shifts differed on average from those of all-electron PySCF, whose whole core relaxes, by 0.18 eV for Si (7%; 6 molecules; 0.11 eV in the final-state part alone), 0.04 eV for N (1%; 8 molecules; 0.02 eV in the final-state part alone), 0.05 eV for C (1%; 10 molecules; 0.03 eV in the final-state part alone) and 0.03 eV for Pt (2%; 3 molecules; 0.05 eV in the final-state part alone). In tests on Al, Cu or Ru, a line moved by 0.02 eV on average and 0.07 at most with the holes twice as far apart, at the same coverage (6 holes, in PBEsol); by 0.01 eV on average and 0.02 at most with a finer k-mesh (6 holes, in PBEsol); by 0.04 eV on average and 0.14 at most with a cutoff of 600 eV and exact projectors (6 holes, in r²SCAN). At the top of a tall species the holes' distance moved one by 0.11 eV. No thicker slab of a metal was tested. No shift of a surface species from a free molecule was checked against measurements, and such a one also has the error of the face's vacuum level. The lines are for this coverage, and include the field of the species in the other cells. In three PBEsol tests outside metals, a quarter of the coverage moved a line by 0.14 to 0.37 eV, or 14 to 27% of the species' change to the vacuum level. A line also depends on its structure: bonds 0.02 Å shorter moved one molecule's Hf 4f by 0.22 eV.", "substrate": {"about": "Its own lines are of a hole in a supercell of 64 atoms of the bulk crystal, at the slab's calculated lattice. The scales' crystals have lattices of their own, so even a pure metal's line can differ a little from the one that sets its scale.", "binding_energy_eV": {"Pt 4f7/2": {"r²SCAN": 71.06, "RPBE": 71.06, "PBEsol": 71.06}}, "clean_face's_work_function_eV": {"r²SCAN": 5.79, "RPBE": 5.53, "PBEsol": 5.84}, "work_function_with_the_species_in_r²SCAN_eV": 3.72}, "lines": [{"line": "Si 2p3/2", "atom": "Si1", "which_is": "Si in C6H18N3Si, bonded to 3 N, and to Pt of the surface", "atoms_like_it_with_itself": 1, "bond_lengths_ang": {"N": [1.72, 1.83, 1.83], "surface Pt": [2.28]}, "height_over_the_clean_face's_outermost_heavy_atom_ang": 2.2, "binding_energy_eV": {"r²SCAN": 101.04, "RPBE": 101.02, "PBEsol": 100.99}, "shifts": [{"from": "free SiH(NMe2)3's Si bonded to H and 3 N", "eV": {"r²SCAN": 0.67, "RPBE": 0.49, "PBEsol": 0.74}, "initial-state_part_in_r²SCAN_eV": 3.24, "final-state_part_in_r²SCAN_eV": -2.57}], "in_r²SCAN": {"bader_charge_without_and_with_the_hole_e": [2.76, 2.1], "species'_gain_of_bader_electrons_with_the_hole": 1.29, "correction_for_the_hole's_images_already_included_eV": -0.02}}, {"line": "N 1s", "atom": "N2", "which_is": "N in C6H18N3Si, bonded to 2 C and Si, and to Pt of the surface", "atoms_like_it_with_itself": 2, "bond_lengths_ang": {"C": [1.48, 1.48], "Si": [1.83], "surface Pt": [2.18]}, "height_over_the_clean_face's_outermost_heavy_atom_ang": 2.3, "binding_energy_eV": {"r²SCAN": 398.96, "RPBE": 399.0, "PBEsol": 399.12}, "shifts": [{"from": "free SiH(NMe2)3's N bonded to 2 C and Si", "eV": {"r²SCAN": 1.0, "RPBE": 0.83, "PBEsol": 1.05}, "initial-state_part_in_r²SCAN_eV": 3.99, "final-state_part_in_r²SCAN_eV": -2.99}], "in_r²SCAN": {"bader_charge_without_and_with_the_hole_e": [-1.37, -1.27], "species'_gain_of_bader_electrons_with_the_hole": 0.68, "correction_for_the_hole's_images_already_included_eV": -0.02}}, {"line": "C 1s", "atom": "C3", "which_is": "C in C6H18N3Si, bonded to 3 H and N", "atoms_like_it_with_itself": 1, "bond_lengths_ang": {"H": [1.09, 1.1, 1.1], "N": [1.45]}, "height_over_the_clean_face's_outermost_heavy_atom_ang": 3.6, "doubt": "With a hole in every cell the work function is under 2 eV, so the species probably draws too many electrons. In one such test, putting the holes twice as far apart cut those by 30%, and the line by 0.11 eV.", "binding_energy_eV": {"r²SCAN": 285.39, "RPBE": 285.41, "PBEsol": 285.31}, "shifts": [{"from": "free SiH(NMe2)3's C bonded to 3 H and N", "eV": {"r²SCAN": 0.04, "RPBE": -0.11, "PBEsol": 0.03}, "initial-state_part_in_r²SCAN_eV": 1.73, "final-state_part_in_r²SCAN_eV": -1.69}], "in_r²SCAN": {"bader_charge_without_and_with_the_hole_e": [0.41, -0.76], "species'_gain_of_bader_electrons_with_the_hole": 0.48, "correction_for_the_hole's_images_already_included_eV": -0.13}}, {"line": "C 1s", "atom": "C4", "which_is": "C in C6H18N3Si, bonded to 3 H and N", "atoms_like_it_with_itself": 5, "bond_lengths_ang": {"H": [1.09, 1.09, 1.1], "N": [1.48]}, "height_over_the_clean_face's_outermost_heavy_atom_ang": 2.9, "binding_energy_eV": {"r²SCAN": 285.38, "RPBE": 285.37, "PBEsol": 285.3}, "shifts": [{"from": "free SiH(NMe2)3's C bonded to 3 H and N", "eV": {"r²SCAN": 0.04, "RPBE": -0.15, "PBEsol": 0.02}, "initial-state_part_in_r²SCAN_eV": 2.26, "final-state_part_in_r²SCAN_eV": -2.22}], "in_r²SCAN": {"bader_charge_without_and_with_the_hole_e": [0.33, -0.8], "species'_gain_of_bader_electrons_with_the_hole": 0.54, "range_of_the_like_atoms'_initial-state_shifts_from_this_one_eV": [-0.09, 0.09], "correction_for_the_hole's_images_already_included_eV": -0.04}}, {"line": "N 1s", "atom": "N5", "which_is": "N in C6H18N3Si, bonded to 2 C and Si", "atoms_like_it_with_itself": 1, "bond_lengths_ang": {"C": [1.45, 1.45], "Si": [1.72]}, "height_over_the_clean_face's_outermost_heavy_atom_ang": 3.6, "doubt": "With a hole in every cell the work function is under 2 eV, so the species probably draws too many electrons. In one such test, putting the holes twice as far apart cut those by 30%, and the line by 0.11 eV.", "binding_energy_eV": {"r²SCAN": 398.4, "RPBE": 398.44, "PBEsol": 398.52}, "shifts": [{"from": "free SiH(NMe2)3's N bonded to 2 C and Si", "eV": {"r²SCAN": 0.44, "RPBE": 0.27, "PBEsol": 0.45}, "initial-state_part_in_r²SCAN_eV": 2.24, "final-state_part_in_r²SCAN_eV": -1.8}], "in_r²SCAN": {"bader_charge_without_and_with_the_hole_e": [-1.56, -1.32], "species'_gain_of_bader_electrons_with_the_hole": 0.65, "correction_for_the_hole's_images_already_included_eV": -0.12}}, {"line": "Pt 4f7/2", "atom": "Pt6", "which_is": "surface Pt bonded to H and 9 Pt, and to Si of the species", "atoms_like_it_with_itself": 1, "bond_lengths_ang": {"H": [1.87], "Pt": "2.78 to 2.93", "species Si": [2.28]}, "height_over_the_clean_face's_outermost_heavy_atom_ang": 0.2, "binding_energy_eV": {"r²SCAN": 71.78, "RPBE": 71.69, "PBEsol": 71.64}, "shifts": [{"from": "the substrate's own line", "eV": {"r²SCAN": 0.72, "RPBE": 0.62, "PBEsol": 0.58}, "initial-state_part_in_r²SCAN_eV": 0.14, "final-state_part_in_r²SCAN_eV": 0.58}], "in_r²SCAN": {"bader_charge_without_and_with_the_hole_e": [-0.57, -0.43], "correction_for_the_hole's_images_already_included_eV": 0.0}}, {"line": "Pt 4f7/2", "atom": "Pt7", "which_is": "surface Pt bonded to H and 9 Pt", "atoms_like_it_with_itself": 2, "bond_lengths_ang": {"H": [1.87], "Pt": "2.71 to 2.90"}, "height_over_the_clean_face's_outermost_heavy_atom_ang": 0.0, "binding_energy_eV": {"r²SCAN": 70.9, "RPBE": 70.87, "PBEsol": 70.87}, "shifts": [{"from": "the substrate's own line", "eV": {"r²SCAN": -0.16, "RPBE": -0.19, "PBEsol": -0.19}, "initial-state_part_in_r²SCAN_eV": -0.38, "final-state_part_in_r²SCAN_eV": 0.22}], "in_r²SCAN": {"bader_charge_without_and_with_the_hole_e": [-0.05, 0.02], "correction_for_the_hole's_images_already_included_eV": 0.0}}, {"line": "Pt 4f7/2", "atom": "Pt8", "which_is": "surface Pt bonded to 9 Pt, and to N of the species", "atoms_like_it_with_itself": 2, "bond_lengths_ang": {"Pt": "2.73 to 2.96", "species N": [2.19]}, "height_over_the_clean_face's_outermost_heavy_atom_ang": 0.1, "binding_energy_eV": {"r²SCAN": 71.32, "RPBE": 71.26, "PBEsol": 71.26}, "shifts": [{"from": "the substrate's own line", "eV": {"r²SCAN": 0.26, "RPBE": 0.2, "PBEsol": 0.2}, "initial-state_part_in_r²SCAN_eV": 0.17, "final-state_part_in_r²SCAN_eV": 0.09}], "in_r²SCAN": {"bader_charge_without_and_with_the_hole_e": [0.08, 0.11], "range_of_the_like_atoms'_initial-state_shifts_from_this_one_eV": [0.0, 0.07], "correction_for_the_hole's_images_already_included_eV": 0.0}}], "agreement_of_the_functionals": {"shifts_whose_sign_they_agree_on": 6, "shifts_whose_sign_they_disagree_on": 0, "other_shifts_within_0.1_eV_of_zero_in_one_or_more": 2, "their_mean_span": "0.15 eV, or 36% of the shifts' mean size"}, "clean_face's_top_atoms'_binding_energies_in_r²SCAN_eV": ["Pt bonded to 9 Pt, 0.0 Å deep: 70.72", "Pt bonded to 12 Pt, 2.3 Å deep: 71.01"], "structure": {"about": "In Å, with z along the outward normal. The atoms with lines are numbered, and the rest of the species and the slab's nearest atoms follow.", "cell_ang": [[11.102, 0.0, 0.0], [-5.551, 9.615, 0.0], [0.0, 0.0, 23.0]], "atoms": ["Si1 0.00 0.00 0.00", "N2 1.49 1.06 0.14", "C3 0.25 -2.44 1.41", "C4 -1.56 2.40 0.77", "N5 -0.01 -1.01 1.39", "Pt6 -0.02 -1.18 -1.95", "Pt7 -2.91 -1.25 -2.18", "Pt8 -1.53 1.23 -2.03", "C -2.63 0.29 0.71", "N -1.49 1.06 0.15", "H -2.56 0.28 1.80", "H -2.63 -0.74 0.34", "H -3.56 0.77 0.40", "H -0.89 3.10 0.27", "H -1.33 2.35 1.84", "H -2.57 2.78 0.64", "C 1.60 2.38 0.79", "C 2.61 0.24 0.66", "H 0.95 3.11 0.32", "H 2.63 2.73 0.67", "H 1.37 2.29 1.86", "H 3.56 0.69 0.36", "H 2.58 -0.78 0.26", "H 2.55 0.19 1.75", "C -0.07 -0.44 2.71", "H -0.22 0.64 2.67", "H 0.86 -0.62 3.27", "H -0.89 -0.87 3.30", "H -0.56 -2.97 1.93", "H 0.31 -2.84 0.40", "H 1.19 -2.66 1.93", "H -1.50 -2.11 -1.29", "Pt 1.43 1.22 -2.04", "Pt 2.75 -1.26 -2.21", "Pt -0.06 3.63 -2.19", "Pt -6.94 1.19 -2.20", "Pt -5.62 -1.23 -2.18", "Pt -4.26 1.19 -2.19", "Pt -2.85 3.61 -2.18", "Pt -4.21 -0.43 -4.47", "Pt -4.24 -3.64 -2.18", "Pt -2.82 -2.84 -4.46", "Pt -1.43 -0.43 -4.40", "Pt -2.80 1.95 -4.43", "Pt 1.35 -3.64 -2.17", "Pt -1.44 -3.68 -2.13", "Pt -0.05 1.94 -4.36", "Pt 1.31 -0.43 -4.40", "Pt -0.06 -2.79 -4.41", "Pt -2.81 -6.01 -2.20"]}, "run_times": ["the ground state of a slab in VASP, in PBEsol and then RPBE and then r²SCAN (93 atoms): 2,050 s on 16 vCPUs (Intel Xeon).", "a core hole of a slab in VASP, in PBEsol and then RPBE and then r²SCAN, 8 runs (93 atoms): 1,448 to 2,832 s each on 16 vCPUs (AMD EPYC, Intel Xeon)."]}